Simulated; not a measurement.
{"material": "amorphous Si₀.₉Er₀.₁O₁.₆₇N₀.₁₉ on GaN", "family": "amorphous insulators on GaN and silicon carbide", "design": {"channel": "GaN", "host": "Si", "guest": "Er", "share": 0.1, "nitrogen": 0.1}, "what": "one periodic stack of amorphous Si₀.₉Er₀.₁O₁.₆₇N₀.₁₉ and GaN(0001), with two interfaces", "formula": "Er4Ga120H18N128O79Si38", "method": "Quenched from the melt with the learned potential PET-MAD, and partly relaxed in r²SCAN (our DFT code) with the channel's inner planes held. The barriers use this stack's line-up, HSE06 edges for the channel, and dielectric-dependent PBE0 edges for the vibrating glass. The channel is two mirrored halves, whose backs are capped with hydrogen and face each other across a gap.", "check_against_measurements": {"summary": "Barriers for holes were compared with 18 photoemission values from three groups, mostly of simple oxides on GaN. A change of insulator within one group's values was 0.63 eV off, against 1.03 eV for predicting no change, but among the metal oxides alone it was hardly better than predicting no change. Barriers for electrons failed the same check (1.6 eV off, no better than no change), and oxynitrides, the interface's own dipole and the other properties are unchecked.", "properties": {"barrier for holes": {"bar": "missed, with an error in a change of 0.63 eV, where 0.5 was allowed and predicting no change gives 1.03", "least_change_taken_as_resolved": "0.65 eV"}}, "failed": {"barrier for electrons": "an error in a change of 1.63 eV, against a bar of 0.50 and 1.60 for predicting no change"}}, "known_limit": "Against 12 measured cases on GaN and SiC, ten of this method's conduction edges were within about 0.8 eV, as often high as low. MgO's was about 3 eV too low, and that of an oxide of Al and Ti 1.5 eV too high. So a change in the barrier for electrons between insulators was no better than predicting none. Where our DFT code holds a lanthanide's 4f shell in the core, it uses pslibrary's PAW files with an added f projector. That projector was set by agreement with VASP, so a repeat in VASP isn't wholly independent.", "caveats": ["The learned potential treated Er as Y. DFT has Er with its 4f shell in the core, so the edges leave out any 4f levels.", "By our own rule, a cell is partly crystallised if its cations' strongest Bragg peak is over half a perfect crystal's. Glassy ones have 0.15 to 0.4 of it, and some lie between.", "The hybrid's gaps of these glasses can miss those of real films by about 2 eV either way. Silica's is 9.9 eV against a measured 8.9 (Afanas'ev and Stesmans, 2000), and MgO's barriers on GaN are 2.3 eV for holes and 0.1 for electrons, against a measured 1.2 and 2.8 (Supardan and colleagues, 2019)."], "against_photoemission": "This very pair wasn't compared. In the check's SiO₂ on GaN, the barrier for holes is within 0.1 eV of the median of 2 series of measurements (whose values span 1.2 eV). Nitrogen moves the valence edge, and this design may miss by another amount.", "quench_ps": 13.8, "partly_crystallised": false, "strongest_bragg_peak_of_the_cations": 0.158, "barriers_ev": {"electrons": 3.361, "holes": 1.227}, "r2scan_gap_at_one_k_point_ev": 0.077, "largest_force_left_ev_angstrom": 0.111, "structure_from_learned_potential": {"lattice_angstrom": [[9.567, 5.524, 0.0], [-9.567, 5.524, 0.0], [0.0, 0.0, 46.511]], "sites_fractional": [["Ga", 0.0016, 0.498, 0.6042], ["Ga", 0.1717, 0.8306, 0.5992], ["Ga", 0.9999, 0.996, 0.5981], ["Ga", 0.1725, 0.3279, 0.6002], ["Ga", 0.3246, 0.6492, 0.605], ["Ga", 0.3352, 0.1611, 0.5993], ["Ga", 0.5056, 0.4979, 0.6076], ["Ga", 0.6738, 0.8356, 0.6079], ["Ga", 0.4987, 0.988, 0.6013], ["Ga", 0.6525, 0.3088, 0.6096], ["Ga", 0.8389, 0.6609, 0.605], ["Ga", 0.8366, 0.1735, 0.6057], ["N", 0.1685, 0.6599, 0.5881], ["N", 0.3364, 0.997, 0.5868], ["N", 0.1696, 0.1623, 0.5868], ["N", 0.3417, 0.4937, 0.5894], ["N", 0.4995, 0.8179, 0.5918], ["N", 0.503, 0.3324, 0.5912], ["N", 0.6727, 0.6675, 0.5931], ["N", 0.832, 0.0023, 0.5906], ["N", 0.6652, 0.1588, 0.5899], ["N", 0.8233, 0.4855, 0.592], ["N", 0.999, 0.8268, 0.5879], ["N", 0.0066, 0.3332, 0.5898], ["Ga", 0.167, 0.6645, 0.547], ["Ga", 0.3339, 0.9996, 0.5459], ["Ga", 0.1676, 0.1668, 0.5456], ["Ga", 0.3358, 0.5, 0.5477], ["Ga", 0.5, 0.83, 0.5486], ["Ga", 0.5025, 0.3351, 0.5485], ["Ga", 0.6676, 0.6671, 0.5493], ["Ga", 0.831, 0.0006, 0.548], ["Ga", 0.6669, 0.1672, 0.5482], ["Ga", 0.8309, 0.4971, 0.5492], ["Ga", 0.9991, 0.8312, 0.5465], ["Ga", 0.0002, 0.3334, 0.5477], ["N", 0.0, 0.5, 0.5337], ["N", 0.1667, 0.8333, 0.5337], ["N", 0.0, 0.0, 0.5337], ["N", 0.1667, 0.3333, 0.5337], ["N", 0.3333, 0.6667, 0.5337], ["N", 0.3333, 0.1667, 0.5337], ["N", 0.5, 0.5, 0.5337], ["N", 0.6667, 0.8333, 0.5337], ["N", 0.5, 0.0, 0.5337], ["N", 0.6667, 0.3333, 0.5337], ["N", 0.8333, 0.6667, 0.5337], ["N", 0.8333, 0.1667, 0.5337], ["Ga", 0.0, 0.5, 0.4916], ["Ga", 0.1667, 0.8333, 0.4916], ["Ga", 0.0, 0.0, 0.4916], ["Ga", 0.1667, 0.3333, 0.4916], ["Ga", 0.3333, 0.6667, 0.4916], ["Ga", 0.3333, 0.1667, 0.4916], ["Ga", 0.5, 0.5, 0.4916], ["Ga", 0.6667, 0.8333, 0.4916], ["Ga", 0.5, 0.0, 0.4916], ["Ga", 0.6667, 0.3333, 0.4916], ["Ga", 0.8333, 0.6667, 0.4916], ["Ga", 0.8333, 0.1667, 0.4916], ["N", 0.1667, 0.6667, 0.4778], ["N", 0.3333, 1.0, 0.4778], ["N", 0.1667, 0.1667, 0.4778], ["N", 0.3333, 0.5, 0.4778], ["N", 0.5, 0.8333, 0.4778], ["N", 0.5, 0.3333, 0.4778], ["N", 0.6667, 0.6667, 0.4778], ["N", 0.8333, 1.0, 0.4778], ["N", 0.6667, 0.1667, 0.4778], ["N", 0.8333, 0.5, 0.4778], ["N", 0.0, 0.8333, 0.4778], ["N", 1.0, 0.3333, 0.4778], ["Ga", 0.1667, 0.6667, 0.4357], ["Ga", 0.3333, 1.0, 0.4357], ["Ga", 0.1667, 0.1667, 0.4357], ["Ga", 0.3333, 0.5, 0.4357], ["Ga", 0.5, 0.8333, 0.4357], ["Ga", 0.5, 0.3333, 0.4357], ["Ga", 0.6667, 0.6667, 0.4357], ["Ga", 0.8333, 1.0, 0.4357], ["Ga", 0.6667, 0.1667, 0.4357], ["Ga", 0.8333, 0.5, 0.4357], ["Ga", 0.0, 0.8333, 0.4357], ["Ga", 1.0, 0.3333, 0.4357], ["N", 0.0, 0.5, 0.422], ["N", 0.1667, 0.8333, 0.422], ["N", 0.0, 0.0, 0.422], ["N", 0.1667, 0.3333, 0.422], ["N", 0.3333, 0.6667, 0.422], ["N", 0.3333, 0.1667, 0.422], ["N", 0.5, 0.5, 0.422], ["N", 0.6667, 0.8333, 0.422], ["N", 0.5, 0.0, 0.422], ["N", 0.6667, 0.3333, 0.422], ["N", 0.8333, 0.6667, 0.422], ["N", 0.8333, 0.1667, 0.422], ["Ga", 0.0, 0.5, 0.3799], ["Ga", 0.1667, 0.8333, 0.3799], ["Ga", 0.0, 0.0, 0.3799], ["Ga", 0.1667, 0.3333, 0.3799], ["Ga", 0.3333, 0.6667, 0.3799], ["Ga", 0.3333, 0.1667, 0.3799], ["Ga", 0.5, 0.5, 0.3799], ["Ga", 0.6667, 0.8333, 0.3799], ["Ga", 0.5, 0.0, 0.3799], ["Ga", 0.6667, 0.3333, 0.3799], ["Ga", 0.8333, 0.6667, 0.3799], ["Ga", 0.8333, 0.1667, 0.3799], ["N", 0.1667, 0.6667, 0.3661], ["N", 0.3333, 1.0, 0.3661], ["N", 0.1667, 0.1667, 0.3661], ["N", 0.3333, 0.5, 0.3661], ["N", 0.5, 0.8333, 0.3661], ["N", 0.5, 0.3333, 0.3661], ["N", 0.6667, 0.6667, 0.3661], ["N", 0.8333, 1.0, 0.3661], ["N", 0.6667, 0.1667, 0.3661], ["N", 0.8333, 0.5, 0.3661], ["N", 0.0, 0.8333, 0.3661], ["N", 1.0, 0.3333, 0.3661], ["H", 0.3333, 1.0, 0.3442], ["H", 0.1667, 0.1667, 0.3442], ["H", 0.3333, 0.5, 0.3442], ["H", 0.5, 0.8333, 0.3442], ["H", 0.6667, 0.6667, 0.3442], ["H", 0.6667, 0.1667, 0.3442], ["H", 0.8333, 0.5, 0.3442], ["H", 0.0, 0.8333, 0.3442], ["H", 1.0, 0.3333, 0.3442], ["Ga", 0.9955, 0.5073, 0.0003], ["Ga", 0.1611, 0.8421, 0.998], ["Ga", 0.9908, 0.0005, 0.0015], ["Ga", 0.1597, 0.3386, 0.0022], ["Ga", 0.3319, 0.6839, 0.004], ["Ga", 0.3286, 0.1683, 0.0062], ["Ga", 0.4978, 0.5068, 0.9981], ["Ga", 0.6645, 0.8388, 0.0024], ["Ga", 0.4859, 0.9888, 0.006], ["Ga", 0.6507, 0.3246, 0.0006], ["Ga", 0.8225, 0.6658, 0.9976], ["Ga", 0.8209, 0.1698, 0.9986], ["N", 0.1607, 0.6754, 0.0146], ["N", 0.3254, 0.002, 0.0157], ["N", 0.1609, 0.1687, 0.014], ["N", 0.3308, 0.5089, 0.0124], ["N", 0.5033, 0.8331, 0.0191], ["N", 0.492, 0.3382, 0.0143], ["N", 0.6616, 0.6701, 0.0138], ["N", 0.8301, 0.009, 0.0138], ["N", 0.6563, 0.1609, 0.0149], ["N", 0.8199, 0.496, 0.0121], ["N", 0.9897, 0.8309, 0.013], ["N", 0.9881, 0.3355, 0.0132], ["Ga", 0.1655, 0.6679, 0.0563], ["Ga", 0.3314, 0.9988, 0.0575], ["Ga", 0.1649, 0.1665, 0.0568], ["Ga", 0.3346, 0.5017, 0.0555], ["Ga", 0.501, 0.8326, 0.059], ["Ga", 0.5005, 0.3353, 0.0565], ["Ga", 0.6665, 0.667, 0.0556], ["Ga", 0.8326, 0.0014, 0.056], ["Ga", 0.6668, 0.1663, 0.0566], ["Ga", 0.8316, 0.5001, 0.055], ["Ga", 0.9985, 0.8318, 0.0552], ["Ga", 0.9973, 0.3335, 0.0557], ["N", 0.0, 0.5, 0.0696], ["N", 0.1667, 0.8333, 0.0696], ["N", 0.0, 0.0, 0.0696], ["N", 0.1667, 0.3333, 0.0696], ["N", 0.3333, 0.6667, 0.0696], ["N", 0.3333, 0.1667, 0.0696], ["N", 0.5, 0.5, 0.0696], ["N", 0.6667, 0.8333, 0.0696], ["N", 0.5, 0.0, 0.0696], ["N", 0.6667, 0.3333, 0.0696], ["N", 0.8333, 0.6667, 0.0696], ["N", 0.8333, 0.1667, 0.0696], ["Ga", 0.0, 0.5, 0.1117], ["Ga", 0.1667, 0.8333, 0.1117], ["Ga", 0.0, 0.0, 0.1117], ["Ga", 0.1667, 0.3333, 0.1117], ["Ga", 0.3333, 0.6667, 0.1117], ["Ga", 0.3333, 0.1667, 0.1117], ["Ga", 0.5, 0.5, 0.1117], ["Ga", 0.6667, 0.8333, 0.1117], ["Ga", 0.5, 0.0, 0.1117], ["Ga", 0.6667, 0.3333, 0.1117], ["Ga", 0.8333, 0.6667, 0.1117], ["Ga", 0.8333, 0.1667, 0.1117], ["N", 0.1667, 0.6667, 0.1254], ["N", 0.3333, 1.0, 0.1254], ["N", 0.1667, 0.1667, 0.1254], ["N", 0.3333, 0.5, 0.1254], ["N", 0.5, 0.8333, 0.1254], ["N", 0.5, 0.3333, 0.1254], ["N", 0.6667, 0.6667, 0.1254], ["N", 0.8333, 1.0, 0.1254], ["N", 0.6667, 0.1667, 0.1254], ["N", 0.8333, 0.5, 0.1254], ["N", 0.0, 0.8333, 0.1254], ["N", 1.0, 0.3333, 0.1254], ["Ga", 0.1667, 0.6667, 0.1675], ["Ga", 0.3333, 1.0, 0.1675], ["Ga", 0.1667, 0.1667, 0.1675], ["Ga", 0.3333, 0.5, 0.1675], ["Ga", 0.5, 0.8333, 0.1675], ["Ga", 0.5, 0.3333, 0.1675], ["Ga", 0.6667, 0.6667, 0.1675], ["Ga", 0.8333, 1.0, 0.1675], ["Ga", 0.6667, 0.1667, 0.1675], ["Ga", 0.8333, 0.5, 0.1675], ["Ga", 0.0, 0.8333, 0.1675], ["Ga", 1.0, 0.3333, 0.1675], ["N", 0.0, 0.5, 0.1813], ["N", 0.1667, 0.8333, 0.1813], ["N", 0.0, 0.0, 0.1813], ["N", 0.1667, 0.3333, 0.1813], ["N", 0.3333, 0.6667, 0.1813], ["N", 0.3333, 0.1667, 0.1813], ["N", 0.5, 0.5, 0.1813], ["N", 0.6667, 0.8333, 0.1813], ["N", 0.5, 0.0, 0.1813], ["N", 0.6667, 0.3333, 0.1813], ["N", 0.8333, 0.6667, 0.1813], ["N", 0.8333, 0.1667, 0.1813], ["Ga", 0.0, 0.5, 0.2234], ["Ga", 0.1667, 0.8333, 0.2234], ["Ga", 0.0, 0.0, 0.2234], ["Ga", 0.1667, 0.3333, 0.2234], ["Ga", 0.3333, 0.6667, 0.2234], ["Ga", 0.3333, 0.1667, 0.2234], ["Ga", 0.5, 0.5, 0.2234], ["Ga", 0.6667, 0.8333, 0.2234], ["Ga", 0.5, 0.0, 0.2234], ["Ga", 0.6667, 0.3333, 0.2234], ["Ga", 0.8333, 0.6667, 0.2234], ["Ga", 0.8333, 0.1667, 0.2234], ["N", 0.1667, 0.6667, 0.2371], ["N", 0.3333, 1.0, 0.2371], ["N", 0.1667, 0.1667, 0.2371], ["N", 0.3333, 0.5, 0.2371], ["N", 0.5, 0.8333, 0.2371], ["N", 0.5, 0.3333, 0.2371], ["N", 0.6667, 0.6667, 0.2371], ["N", 0.8333, 1.0, 0.2371], ["N", 0.6667, 0.1667, 0.2371], ["N", 0.8333, 0.5, 0.2371], ["N", 0.0, 0.8333, 0.2371], ["N", 1.0, 0.3333, 0.2371], ["H", 0.3333, 1.0, 0.2591], ["H", 0.1667, 0.1667, 0.2591], ["H", 0.3333, 0.5, 0.2591], ["H", 0.5, 0.8333, 0.2591], ["H", 0.6667, 0.6667, 0.2591], ["H", 0.6667, 0.1667, 0.2591], ["H", 0.8333, 0.5, 0.2591], ["H", 0.0, 0.8333, 0.2591], ["H", 1.0, 0.3333, 0.2591], ["N", 0.231, 0.541, 0.8236], ["O", 0.1916, 0.2879, 0.6418], ["Si", 0.6489, 0.8469, 0.6801], ["O", 0.0962, 0.2886, 0.7655], ["Si", 0.1837, 0.2997, 0.9347], ["Si", 0.6298, 0.1667, 0.9431], ["O", 0.7735, 0.1713, 0.9567], ["O", 0.5102, 0.265, 0.773], ["O", 0.0531, 0.3662, 0.6767], ["O", 0.3047, 0.121, 0.6406], ["Si", 0.7907, 0.3397, 0.7216], ["Si", 0.1036, 0.009, 0.9443], ["N", 0.7656, 0.8389, 0.703], ["Si", 0.3243, 0.6005, 0.9159], ["Si", 0.827, 0.9188, 0.7344], ["O", 0.6914, 0.4805, 0.9184], ["Si", 0.2578, 0.9705, 0.8627], ["Si", 0.4937, 0.8562, 0.9522], ["O", 0.3194, 0.027, 0.7949], ["Si", 0.5852, 0.7519, 0.8895], ["O", 0.8952, 0.6953, 0.6448], ["Si", 0.148, 0.055, 0.721], ["Si", 0.4801, 0.5408, 0.6777], ["N", 0.4112, 0.6769, 0.886], ["O", 0.6465, 0.8884, 0.9644], ["Si", 0.242, 0.2951, 0.7612], ["O", 0.5001, 0.7001, 0.7378], ["N", 0.9986, 0.5247, 0.6439], ["O", 0.1601, 0.8388, 0.8847], ["Si", 0.3885, 0.1967, 0.7967], ["Si", 0.2383, 0.864, 0.7022], ["O", 0.2209, 0.1738, 0.9382], ["O", 0.0301, 0.2435, 0.8311], ["Si", 0.03, 0.5673, 0.9301], ["O", 0.1382, 0.3375, 0.9643], ["O", 0.5269, 0.5, 0.9596], ["O", 0.6072, 0.5371, 0.7635], ["Er", 0.6343, 0.0754, 0.8677], ["O", 0.0504, 0.4981, 0.7799], ["O", 0.6671, 0.5399, 0.8491], ["O", 0.2538, 0.1949, 0.738], ["Si", 0.6604, 0.5861, 0.9384], ["O", 0.2945, 0.765, 0.7164], ["Si", 0.1702, 0.1333, 0.6537], ["O", 0.0405, 0.8682, 0.7857], ["O", 0.8662, 0.2322, 0.7894], ["O", 0.3537, 0.4516, 0.7527], ["O", 0.1501, 0.928, 0.8363], ["O", 0.2627, 0.5546, 0.6401], ["O", 0.7251, 0.8734, 0.648], ["O", 0.1927, 0.9361, 0.7273], ["O", 0.7143, 0.4338, 0.8034], ["O", 0.613, 0.9617, 0.6936], ["O", 0.5238, 0.9996, 0.9363], ["Si", 0.157, 0.3894, 0.8431], ["Si", 0.8874, 0.1392, 0.8136], ["Si", 0.2016, 0.4249, 0.6617], ["O", 0.4543, 0.9616, 0.639], ["O", 0.663, 0.7637, 0.8594], ["O", 0.7944, 0.6786, 0.959], ["Si", 0.3995, 0.7687, 0.7419], ["O", 0.522, 0.5004, 0.6475], ["Er", 0.8286, 0.0351, 0.9271], ["O", 0.8201, 0.7581, 0.8169], ["O", 0.8377, 0.24, 0.6418], ["O", 0.5065, 0.6992, 0.6768], ["O", 0.3123, 0.696, 0.7709], ["O", 0.3146, 0.4423, 0.6855], ["Si", 0.8947, 0.87, 0.7909], ["O", 0.9245, 0.3365, 0.7358], ["O", 0.3797, 0.8461, 0.9762], ["Si", 0.0038, 0.7928, 0.8964], ["O", 0.0429, 0.2331, 0.9147], ["N", 0.4606, 0.2704, 0.8307], ["O", 0.1704, 0.938, 0.9637], ["O", 0.0237, 0.5784, 0.9642], ["Er", 0.9255, 0.87, 0.6719], ["O", 0.5753, 0.2368, 0.9659], ["Si", 0.1728, 0.889, 0.8038], ["O", 0.2984, 0.4442, 0.9205], ["Si", 0.364, 0.2726, 0.8602], ["O", 0.889, 0.7556, 0.8721], ["N", 0.8198, 0.3944, 0.6886], ["O", 0.5055, 0.9335, 0.7468], ["Si", 0.915, 0.3742, 0.6638], ["N", 0.1296, 0.0741, 0.6864], ["O", 0.9715, 0.6619, 0.9162], ["Si", 0.9831, 0.34, 0.7668], ["O", 0.6854, 0.3352, 0.8631], ["O", 0.1801, 0.7442, 0.81], ["O", 0.9398, 0.4078, 0.9195], ["O", 0.0825, 0.7547, 0.6867], ["O", 0.3582, 0.0014, 0.6845], ["O", 0.2741, 0.347, 0.8549], ["Si", 0.0387, 0.6852, 0.6534], ["O", 0.7498, 0.0753, 0.8335], ["Si", 0.1948, 0.6106, 0.7948], ["Si", 0.6354, 0.395, 0.8339], ["O", 0.0275, 0.0221, 0.637], ["O", 0.7944, 0.8201, 0.7633], ["O", 0.1681, 0.814, 0.6377], ["O", 0.7719, 0.0277, 0.7406], ["O", 0.2747, 0.1155, 0.8741], ["O", 0.6572, 0.1812, 0.7258], ["O", 0.0176, 0.9255, 0.9153], ["O", 0.6505, 0.9158, 0.8991], ["O", 0.8316, 0.1797, 0.8915], ["Si", 0.65, 0.4186, 0.7699], ["O", 0.9761, 0.016, 0.9616], ["O", 0.4184, 0.6939, 0.9433], ["O", 0.1897, 0.6257, 0.9183], ["O", 0.2737, 0.2449, 0.7922], ["N", 0.0944, 0.4373, 0.8724], ["O", 0.4759, 0.3459, 0.8867], ["Si", 0.4318, 0.079, 0.654], ["O", 0.6411, 0.6869, 0.9151], ["O", 0.5486, 0.525, 0.708], ["O", 0.6221, 0.2232, 0.9108], ["O", 0.9966, 0.0004, 0.736], ["O", 0.5628, 0.2296, 0.6454], ["O", 0.7568, 0.4275, 0.7462], ["Er", 0.2395, 0.678, 0.8601], ["Si", 0.5072, 0.5558, 0.7396], ["Si", 0.9796, 0.3234, 0.8955], ["O", 0.3933, 0.953, 0.8599], ["Si", 0.7635, 0.7076, 0.8483], ["O", 0.918, 0.0177, 0.8023], ["Si", 0.6384, 0.029, 0.7259], ["Si", 0.6231, 0.3572, 0.8949]]}, "structure_after_r2scan": {"lattice_angstrom": [[9.567, 5.524, 0.0], [-9.567, 5.524, 0.0], [0.0, 0.0, 46.511]], "sites_fractional": [["Ga", 0.003, 0.4999, 0.604], ["Ga", 0.1716, 0.8317, 0.5988], ["Ga", 0.0005, 0.9969, 0.5981], ["Ga", 0.174, 0.3296, 0.6], ["Ga", 0.3256, 0.6499, 0.6044], ["Ga", 0.3364, 0.1623, 0.599], ["Ga", 0.5061, 0.4983, 0.607], ["Ga", 0.6751, 0.8368, 0.6077], ["Ga", 0.499, 0.9891, 0.6009], ["Ga", 0.6554, 0.3105, 0.6092], ["Ga", 0.8393, 0.6623, 0.6048], ["Ga", 0.8366, 0.1748, 0.6048], ["N", 0.1697, 0.6615, 0.5878], ["N", 0.3366, 0.9979, 0.5865], ["N", 0.1704, 0.1634, 0.5868], ["N", 0.3426, 0.4944, 0.5889], ["N", 0.5004, 0.819, 0.5917], ["N", 0.504, 0.3331, 0.5909], ["N", 0.6731, 0.6683, 0.5928], ["N", 0.833, 0.0036, 0.5904], ["N", 0.6651, 0.1592, 0.5893], ["N", 0.8248, 0.4875, 0.5918], ["N", 0.9991, 0.828, 0.5876], ["N", 0.0081, 0.3347, 0.5897], ["Ga", 0.1671, 0.6648, 0.5469], ["Ga", 0.3339, 0.9998, 0.5458], ["Ga", 0.1676, 0.1669, 0.5457], ["Ga", 0.3358, 0.5001, 0.5475], ["Ga", 0.5001, 0.8301, 0.5486], ["Ga", 0.5027, 0.3355, 0.5485], ["Ga", 0.6676, 0.6673, 0.5494], ["Ga", 0.831, 0.0007, 0.548], ["Ga", 0.6667, 0.1673, 0.5479], ["Ga", 0.8308, 0.4973, 0.5492], ["Ga", 0.999, 0.8313, 0.5465], ["Ga", 0.0005, 0.3338, 0.5477], ["N", 0.0, 0.5, 0.5337], ["N", 0.1667, 0.8333, 0.5337], ["N", 0.0, 0.0, 0.5337], ["N", 0.1667, 0.3333, 0.5337], ["N", 0.3333, 0.6667, 0.5337], ["N", 0.3333, 0.1667, 0.5337], ["N", 0.5, 0.5, 0.5337], ["N", 0.6667, 0.8333, 0.5337], ["N", 0.5, 0.0, 0.5337], ["N", 0.6667, 0.3333, 0.5337], ["N", 0.8333, 0.6667, 0.5337], ["N", 0.8333, 0.1667, 0.5337], ["Ga", 0.0, 0.5, 0.4916], ["Ga", 0.1667, 0.8333, 0.4916], ["Ga", 0.0, 0.0, 0.4916], ["Ga", 0.1667, 0.3333, 0.4916], ["Ga", 0.3333, 0.6667, 0.4916], ["Ga", 0.3333, 0.1667, 0.4916], ["Ga", 0.5, 0.5, 0.4916], ["Ga", 0.6667, 0.8333, 0.4916], ["Ga", 0.5, 0.0, 0.4916], ["Ga", 0.6667, 0.3333, 0.4916], ["Ga", 0.8333, 0.6667, 0.4916], ["Ga", 0.8333, 0.1667, 0.4916], ["N", 0.1667, 0.6667, 0.4778], ["N", 0.3333, 1.0, 0.4778], ["N", 0.1667, 0.1667, 0.4778], ["N", 0.3333, 0.5, 0.4778], ["N", 0.5, 0.8333, 0.4778], ["N", 0.5, 0.3333, 0.4778], ["N", 0.6667, 0.6667, 0.4778], ["N", 0.8333, 1.0, 0.4778], ["N", 0.6667, 0.1667, 0.4778], ["N", 0.8333, 0.5, 0.4778], ["N", 0.0, 0.8333, 0.4778], ["N", 1.0, 0.3333, 0.4778], ["Ga", 0.1667, 0.6667, 0.4357], ["Ga", 0.3333, 1.0, 0.4357], ["Ga", 0.1667, 0.1667, 0.4357], ["Ga", 0.3333, 0.5, 0.4357], ["Ga", 0.5, 0.8333, 0.4357], ["Ga", 0.5, 0.3333, 0.4357], ["Ga", 0.6667, 0.6667, 0.4357], ["Ga", 0.8333, 1.0, 0.4357], ["Ga", 0.6667, 0.1667, 0.4357], ["Ga", 0.8333, 0.5, 0.4357], ["Ga", 0.0, 0.8333, 0.4357], ["Ga", 1.0, 0.3333, 0.4357], ["N", 0.0, 0.5, 0.422], ["N", 0.1667, 0.8333, 0.422], ["N", 0.0, 0.0, 0.422], ["N", 0.1667, 0.3333, 0.422], ["N", 0.3333, 0.6667, 0.422], ["N", 0.3333, 0.1667, 0.422], ["N", 0.5, 0.5, 0.422], ["N", 0.6667, 0.8333, 0.422], ["N", 0.5, 0.0, 0.422], ["N", 0.6667, 0.3333, 0.422], ["N", 0.8333, 0.6667, 0.422], ["N", 0.8333, 0.1667, 0.422], ["Ga", 0.0, 0.5, 0.3799], ["Ga", 0.1667, 0.8333, 0.3799], ["Ga", 0.0, 0.0, 0.3799], ["Ga", 0.1667, 0.3333, 0.3799], ["Ga", 0.3333, 0.6667, 0.3799], ["Ga", 0.3333, 0.1667, 0.3799], ["Ga", 0.5, 0.5, 0.3799], ["Ga", 0.6667, 0.8333, 0.3799], ["Ga", 0.5, 0.0, 0.3799], ["Ga", 0.6667, 0.3333, 0.3799], ["Ga", 0.8333, 0.6667, 0.3799], ["Ga", 0.8333, 0.1667, 0.3799], ["N", 0.1667, 0.6667, 0.3661], ["N", 0.3333, 1.0, 0.3661], ["N", 0.1667, 0.1667, 0.3661], ["N", 0.3333, 0.5, 0.3661], ["N", 0.5, 0.8333, 0.3661], ["N", 0.5, 0.3333, 0.3661], ["N", 0.6667, 0.6667, 0.3661], ["N", 0.8333, 1.0, 0.3661], ["N", 0.6667, 0.1667, 0.3661], ["N", 0.8333, 0.5, 0.3661], ["N", 0.0, 0.8333, 0.3661], ["N", 1.0, 0.3333, 0.3661], ["H", 0.3333, 1.0, 0.3442], ["H", 0.1667, 0.1667, 0.3442], ["H", 0.3333, 0.5, 0.3442], ["H", 0.5, 0.8333, 0.3442], ["H", 0.6667, 0.6667, 0.3442], ["H", 0.6667, 0.1667, 0.3442], ["H", 0.8333, 0.5, 0.3442], ["H", 0.0, 0.8333, 0.3442], ["H", 1.0, 0.3333, 0.3442], ["Ga", 0.0012, 0.5099, 0.9995], ["Ga", 0.1648, 0.8432, 0.9975], ["Ga", 0.9949, 0.0023, 0.0002], ["Ga", 0.1643, 0.3399, 0.0013], ["Ga", 0.3361, 0.6851, 0.003], ["Ga", 0.332, 0.169, 0.0046], ["Ga", 0.5032, 0.5081, 0.9971], ["Ga", 0.6688, 0.8409, 0.0018], ["Ga", 0.489, 0.9898, 0.0052], ["Ga", 0.6546, 0.3258, 0.9997], ["Ga", 0.8274, 0.6679, 0.9969], ["Ga", 0.825, 0.1718, 0.998], ["N", 0.1658, 0.6777, 0.0144], ["N", 0.3291, 0.0031, 0.0154], ["N", 0.1646, 0.1697, 0.0135], ["N", 0.3355, 0.5103, 0.0119], ["N", 0.5071, 0.8347, 0.0186], ["N", 0.4958, 0.339, 0.0137], ["N", 0.6661, 0.672, 0.0133], ["N", 0.8347, 0.0109, 0.0133], ["N", 0.6596, 0.1621, 0.0144], ["N", 0.8251, 0.4977, 0.0114], ["N", 0.9937, 0.8334, 0.0126], ["N", 0.993, 0.3375, 0.0127], ["Ga", 0.1662, 0.6684, 0.0561], ["Ga", 0.3317, 0.9991, 0.0571], ["Ga", 0.1654, 0.1666, 0.0563], ["Ga", 0.3352, 0.5021, 0.0551], ["Ga", 0.5013, 0.8328, 0.0586], ["Ga", 0.5005, 0.3353, 0.0561], ["Ga", 0.6668, 0.6673, 0.0552], ["Ga", 0.8333, 0.0018, 0.0557], ["Ga", 0.667, 0.1665, 0.0563], ["Ga", 0.8321, 0.5003, 0.0546], ["Ga", 0.9987, 0.8323, 0.0549], ["Ga", 0.9979, 0.3337, 0.0553], ["N", 0.0, 0.5, 0.0696], ["N", 0.1667, 0.8333, 0.0696], ["N", 0.0, 0.0, 0.0696], ["N", 0.1667, 0.3333, 0.0696], ["N", 0.3333, 0.6667, 0.0696], ["N", 0.3333, 0.1667, 0.0696], ["N", 0.5, 0.5, 0.0696], ["N", 0.6667, 0.8333, 0.0696], ["N", 0.5, 0.0, 0.0696], ["N", 0.6667, 0.3333, 0.0696], ["N", 0.8333, 0.6667, 0.0696], ["N", 0.8333, 0.1667, 0.0696], ["Ga", 0.0, 0.5, 0.1117], ["Ga", 0.1667, 0.8333, 0.1117], ["Ga", 0.0, 0.0, 0.1117], ["Ga", 0.1667, 0.3333, 0.1117], ["Ga", 0.3333, 0.6667, 0.1117], ["Ga", 0.3333, 0.1667, 0.1117], ["Ga", 0.5, 0.5, 0.1117], ["Ga", 0.6667, 0.8333, 0.1117], ["Ga", 0.5, 0.0, 0.1117], ["Ga", 0.6667, 0.3333, 0.1117], ["Ga", 0.8333, 0.6667, 0.1117], ["Ga", 0.8333, 0.1667, 0.1117], ["N", 0.1667, 0.6667, 0.1254], ["N", 0.3333, 1.0, 0.1254], ["N", 0.1667, 0.1667, 0.1254], ["N", 0.3333, 0.5, 0.1254], ["N", 0.5, 0.8333, 0.1254], ["N", 0.5, 0.3333, 0.1254], ["N", 0.6667, 0.6667, 0.1254], ["N", 0.8333, 1.0, 0.1254], ["N", 0.6667, 0.1667, 0.1254], ["N", 0.8333, 0.5, 0.1254], ["N", 0.0, 0.8333, 0.1254], ["N", 1.0, 0.3333, 0.1254], ["Ga", 0.1667, 0.6667, 0.1675], ["Ga", 0.3333, 1.0, 0.1675], ["Ga", 0.1667, 0.1667, 0.1675], ["Ga", 0.3333, 0.5, 0.1675], ["Ga", 0.5, 0.8333, 0.1675], ["Ga", 0.5, 0.3333, 0.1675], ["Ga", 0.6667, 0.6667, 0.1675], ["Ga", 0.8333, 1.0, 0.1675], ["Ga", 0.6667, 0.1667, 0.1675], ["Ga", 0.8333, 0.5, 0.1675], ["Ga", 0.0, 0.8333, 0.1675], ["Ga", 1.0, 0.3333, 0.1675], ["N", 0.0, 0.5, 0.1813], ["N", 0.1667, 0.8333, 0.1813], ["N", 0.0, 0.0, 0.1813], ["N", 0.1667, 0.3333, 0.1813], ["N", 0.3333, 0.6667, 0.1813], ["N", 0.3333, 0.1667, 0.1813], ["N", 0.5, 0.5, 0.1813], ["N", 0.6667, 0.8333, 0.1813], ["N", 0.5, 0.0, 0.1813], ["N", 0.6667, 0.3333, 0.1813], ["N", 0.8333, 0.6667, 0.1813], ["N", 0.8333, 0.1667, 0.1813], ["Ga", 0.0, 0.5, 0.2234], ["Ga", 0.1667, 0.8333, 0.2234], ["Ga", 0.0, 0.0, 0.2234], ["Ga", 0.1667, 0.3333, 0.2234], ["Ga", 0.3333, 0.6667, 0.2234], ["Ga", 0.3333, 0.1667, 0.2234], ["Ga", 0.5, 0.5, 0.2234], ["Ga", 0.6667, 0.8333, 0.2234], ["Ga", 0.5, 0.0, 0.2234], ["Ga", 0.6667, 0.3333, 0.2234], ["Ga", 0.8333, 0.6667, 0.2234], ["Ga", 0.8333, 0.1667, 0.2234], ["N", 0.1667, 0.6667, 0.2371], ["N", 0.3333, 1.0, 0.2371], ["N", 0.1667, 0.1667, 0.2371], ["N", 0.3333, 0.5, 0.2371], ["N", 0.5, 0.8333, 0.2371], ["N", 0.5, 0.3333, 0.2371], ["N", 0.6667, 0.6667, 0.2371], ["N", 0.8333, 1.0, 0.2371], ["N", 0.6667, 0.1667, 0.2371], ["N", 0.8333, 0.5, 0.2371], ["N", 0.0, 0.8333, 0.2371], ["N", 1.0, 0.3333, 0.2371], ["H", 0.3333, 1.0, 0.2591], ["H", 0.1667, 0.1667, 0.2591], ["H", 0.3333, 0.5, 0.2591], ["H", 0.5, 0.8333, 0.2591], ["H", 0.6667, 0.6667, 0.2591], ["H", 0.6667, 0.1667, 0.2591], ["H", 0.8333, 0.5, 0.2591], ["H", 0.0, 0.8333, 0.2591], ["H", 1.0, 0.3333, 0.2591], ["N", 0.2432, 0.5477, 0.8232], ["O", 0.1949, 0.2887, 0.6415], ["Si", 0.655, 0.8495, 0.6798], ["O", 0.1012, 0.2907, 0.7638], ["Si", 0.1936, 0.3004, 0.9339], ["Si", 0.6367, 0.1693, 0.942], ["O", 0.7811, 0.1752, 0.9556], ["O", 0.5162, 0.2722, 0.7716], ["O", 0.0487, 0.3601, 0.6745], ["O", 0.3049, 0.1207, 0.6399], ["Si", 0.795, 0.3429, 0.7215], ["Si", 0.1109, 0.0085, 0.9433], ["N", 0.7717, 0.8416, 0.7023], ["Si", 0.3383, 0.6023, 0.9147], ["Si", 0.8316, 0.9212, 0.7341], ["O", 0.7018, 0.4835, 0.9172], ["Si", 0.2727, 0.9726, 0.8618], ["Si", 0.5027, 0.8591, 0.9513], ["O", 0.3304, 0.0299, 0.7924], ["Si", 0.6, 0.7566, 0.8889], ["O", 0.8942, 0.6994, 0.6445], ["Si", 0.1522, 0.0594, 0.7207], ["Si", 0.4803, 0.5429, 0.6774], ["N", 0.4255, 0.6784, 0.8847], ["O", 0.6556, 0.8924, 0.9636], ["Si", 0.2476, 0.2976, 0.7607], ["O", 0.5022, 0.702, 0.7361], ["N", 0.9999, 0.5295, 0.6435], ["O", 0.1716, 0.8357, 0.8824], ["Si", 0.3962, 0.1992, 0.7955], ["Si", 0.2402, 0.8676, 0.702], ["O", 0.2294, 0.1739, 0.9377], ["O", 0.0389, 0.2525, 0.8285], ["Si", 0.0453, 0.5692, 0.9293], ["O", 0.1472, 0.3389, 0.9633], ["O", 0.5372, 0.5027, 0.9587], ["O", 0.616, 0.5448, 0.7625], ["Er", 0.6454, 0.0774, 0.8676], ["O", 0.0573, 0.4984, 0.7801], ["O", 0.6731, 0.543, 0.8476], ["O", 0.2607, 0.2026, 0.7362], ["Si", 0.6716, 0.5883, 0.9376], ["O", 0.2961, 0.7662, 0.7151], ["Si", 0.1716, 0.1336, 0.6535], ["O", 0.0514, 0.8769, 0.7847], ["O", 0.8687, 0.2307, 0.7877], ["O", 0.3601, 0.4551, 0.753], ["O", 0.1686, 0.9401, 0.835], ["O", 0.259, 0.5512, 0.6388], ["O", 0.7305, 0.8765, 0.6475], ["O", 0.1963, 0.9402, 0.7272], ["O", 0.7218, 0.4369, 0.8025], ["O", 0.6192, 0.9658, 0.6926], ["O", 0.5339, 0.002, 0.9349], ["Si", 0.1673, 0.3926, 0.8418], ["Si", 0.8932, 0.1429, 0.8127], ["Si", 0.201, 0.4247, 0.6611], ["O", 0.4549, 0.965, 0.6384], ["O", 0.6816, 0.7723, 0.8591], ["O", 0.8063, 0.6791, 0.9582], ["Si", 0.4015, 0.7702, 0.7408], ["O", 0.5181, 0.4999, 0.6469], ["Er", 0.8365, 0.0435, 0.9268], ["O", 0.8327, 0.7608, 0.8162], ["O", 0.832, 0.2496, 0.6397], ["O", 0.5113, 0.7027, 0.6756], ["O", 0.3144, 0.6969, 0.7695], ["O", 0.314, 0.4483, 0.6852], ["Si", 0.9036, 0.8745, 0.7905], ["O", 0.9312, 0.343, 0.7351], ["O", 0.3876, 0.8491, 0.9749], ["Si", 0.0172, 0.7922, 0.8953], ["O", 0.0533, 0.2326, 0.9137], ["N", 0.4688, 0.2719, 0.8295], ["O", 0.177, 0.9381, 0.9631], ["O", 0.0431, 0.5805, 0.9633], ["Er", 0.9324, 0.8726, 0.6721], ["O", 0.5822, 0.2404, 0.9646], ["Si", 0.1836, 0.8948, 0.8027], ["O", 0.3087, 0.4444, 0.9195], ["Si", 0.3724, 0.2723, 0.8593], ["O", 0.9025, 0.7504, 0.8707], ["N", 0.8231, 0.3988, 0.6883], ["O", 0.5069, 0.9351, 0.7452], ["Si", 0.9146, 0.3775, 0.663], ["N", 0.1313, 0.0746, 0.686], ["O", 0.9859, 0.6627, 0.9153], ["Si", 0.9886, 0.342, 0.7662], ["O", 0.6951, 0.3393, 0.8621], ["O", 0.1873, 0.7486, 0.8089], ["O", 0.9533, 0.4099, 0.9188], ["O", 0.083, 0.7618, 0.6863], ["O", 0.3599, 0.0042, 0.6842], ["O", 0.2797, 0.3427, 0.8531], ["Si", 0.0374, 0.6885, 0.6534], ["O", 0.7579, 0.0808, 0.8332], ["Si", 0.202, 0.6145, 0.7945], ["Si", 0.6431, 0.3976, 0.8331], ["O", 0.0284, 0.0221, 0.6368], ["O", 0.8021, 0.8233, 0.7629], ["O", 0.1651, 0.817, 0.6371], ["O", 0.7746, 0.0288, 0.7398], ["O", 0.2886, 0.1161, 0.874], ["O", 0.6625, 0.184, 0.7248], ["O", 0.0336, 0.9265, 0.9136], ["O", 0.6639, 0.9208, 0.8983], ["O", 0.8422, 0.1829, 0.8908], ["Si", 0.6569, 0.4252, 0.7693], ["O", 0.9809, 0.0145, 0.9598], ["O", 0.4303, 0.6974, 0.9421], ["O", 0.2032, 0.6278, 0.9162], ["O", 0.2773, 0.2423, 0.791], ["N", 0.1057, 0.4384, 0.8714], ["O", 0.486, 0.3503, 0.8854], ["Si", 0.4338, 0.0824, 0.6539], ["O", 0.6551, 0.6909, 0.9144], ["O", 0.5474, 0.5234, 0.7074], ["O", 0.6303, 0.2247, 0.9096], ["O", 0.0012, 0.0061, 0.7352], ["O", 0.5631, 0.2331, 0.6448], ["O", 0.7617, 0.4331, 0.7453], ["Er", 0.2506, 0.6764, 0.8601], ["Si", 0.5116, 0.559, 0.7393], ["Si", 0.9919, 0.3254, 0.8947], ["O", 0.4086, 0.9557, 0.8588], ["Si", 0.7758, 0.7096, 0.8476], ["O", 0.9234, 0.0212, 0.8015], ["Si", 0.6424, 0.0311, 0.7252], ["Si", 0.6319, 0.3596, 0.8938]]}, "definitions": "The barrier for holes is the channel's valence edge less the insulator's, and that for electrons is the insulator's conduction edge less the channel's. By our own rule, the glass's valence edge passes over one filled level for every 20 anions, which in oxides usually puts it 0.2 to 0.7 eV under the highest, and with nitrogen can put it further. Its conduction edge passes over up to as many empty levels that are spread over fewer than ten atoms.", "run_times": ["r²SCAN and HSE06 on the channel's crystal in our DFT code (4 atoms): 11 s on 16 vCPUs (Intel Xeon).", "melt, quench and vibrations of the glass with PET-MAD, 6 runs (114 atoms): 1,240 to 2,476 s each on 4 vCPUs (AMD EPYC, Intel Xeon).", "r²SCAN relaxation of the glass in our DFT code, 6 runs (114 atoms): 163 to 349 s each on 16 vCPUs (AMD EPYC, Intel Xeon).", "levels of the glass in our DFT code, once with HSE06 and twice with dielectric-dependent PBE0, 6 runs (114 atoms): 225 to 334 s each on 16 vCPUs (AMD EPYC, Intel Xeon).", "melt and quench of the insulator on the channel with PET-MAD, 10 runs (297 atoms): 1,537 to 3,090 s each on 16 vCPUs (AMD EPYC).", "r²SCAN relaxation of the stack in our DFT code, 10 runs (387 atoms): 338 to 2,160 s each on 16 vCPUs (AMD EPYC, Intel Xeon)."]}